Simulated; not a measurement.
{"formula": "ScPdSb", "space_group": "F-43m", "property": "point defect", "of": {"defect": "Ge on Sb's site"}, "method": {"name": "r²SCAN supercell at one k-point, searched from several starting structures in PBEsol, corrected for its size, and set against HSE06's band edges", "program": "VASP 6.6.1, with our DFT code for the band edges and the permittivity, and pydefect 0.10.1 for the correction", "known_error": "Twenty-four acceptors' levels were 0.26 eV from measured ones on average, and mostly too deep; formation energies were 0.5 eV off for Schottky and Frenkel pairs, nearly all in halides, and a like calculation of neutral oxygen vacancies was 0.8 eV off."}, "notes": ["Charges from +1 to −1 were calculated, in a supercell of 48 atoms whose images lie 11.0 Å apart. There, at one mean-value k-point, away from Γ, VASP relaxed eight defect structures with PBEsol, and then, with r²SCAN, the best at each charge that the defect held. A relaxation stops, often at its first step in the second functional, once it is predicted to gain under 4 meV more in the first or 8 meV in the second, and that gain is counted. One that runs out of steps may have up to 50 meV left. The size correction (after Kumagai and Oba) uses a static permittivity of 19.4.", "This method can miss carriers that trap themselves on low-spin Co in its oxides, so it may miss one on Pd here, and a shallow level may in truth be deep.", "Only the nearest neighbours are listed, so longer bonds may be left out."], "caution": "The crystal's structure or ground state is in some doubt; see the notes after the results.", "values": {"host_band_gap_eV": 0.47, "stable_charges": [0, -1], "transition_levels": [{"charges": "0/-1", "above_valence_band_eV": 0.02, "below_conduction_band_eV": 0.45, "kind": "shallow acceptor"}], "formation_energy_with_fermi_level_at_valence_band_top_eV": {"0": 0.14, "-1": 0.16}, "formation_energy_with_fermi_level_in_mid_gap_eV": -0.07, "growth_for_these_energies": {"favours_the_defect": "most", "chemical_potentials_from_elements_at_0_K_eV": {"Ge": 0.0, "Sb": -0.5}, "in_equilibrium_with": ["solid ScPdGe from the Materials Project"]}}, "structure": {"cell": {"a": 6.342}, "sites": [["Sc", "4a", 0, 0, 0], ["Pd", "4c", 0.25, 0.25, 0.25], ["Sb", "4b", 0.5, 0.5, 0.5]], "relaxed_in": "r²SCAN", "starting_structure": "a calculated one from the Materials Project"}, "ground_state": {"method": "r²SCAN", "program": "our DFT code", "energy_above_hull_meV_per_atom": 0, "magnetic_order": "none"}, "notes_on_the_results": {"notes": ["Aligned by the mean electrostatic potential, HSE06's valence-band top lies 0.02 eV below r²SCAN's, and its conduction-band bottom 0.10 eV above r²SCAN's, whose gap is 0.34 eV with the supercell's settings. These values leave out spin–orbit coupling, which narrows the ground state's gap by 0.06 eV. Unless it is said below, a deep level stays put while those edges move, so its depth changes by that edge's shift.", "The level (0/−1) is shallow: no deeper state of its hole was found by a search that began in PBEsol, and a hydrogen-like model with a calculated band mass of 0.56 free-electron masses binds it by roughly 0.02 eV.", "At a charge of −1, it has 4 Pd at 2.70 Å and 6 Sc at 3.10 Å, where Sb had 4 Pd at 2.75 Å and 6 Sc at 3.17 Å.", "With the Fermi level less than 0.31 eV below the conduction-band bottom its energy is below zero, so it would form until it had pushed the Fermi level back.", "The remaining notes are on the crystal's structure and ground state.", "Without spin–orbit coupling, a narrow gap in r²SCAN of a compound of Sb, Te, Hg or Tl can be too wide as well as too narrow."]}, "run_times": {"this_property": ["Our DFT code, r²SCAN single point (3 atoms, 5×5×5 k-mesh): 5 s on 4 vCPUs (AMD EPYC).", "Our DFT code, HSE06 single point with band energies (3 atoms, 6×6×6 k-mesh, bands at 1 k-point): 17 s on 16 vCPUs (AMD EPYC).", "Our DFT code, r²SCAN single point with band energies (3 atoms, 7×7×7 k-mesh, bands at 4 k-points): 6 s on 4 vCPUs (AMD EPYC).", "Our DFT code, r²SCAN DFPT Γ-point phonons, permittivity and Born charges with their ground state (3 atoms, 7×7×7 k-mesh, further k-points of its own for the field's response): 25 s on 4 vCPUs (AMD EPYC).", "pydefect, finite-size charge corrections, 7 runs: 2 to 3 s each on 4 vCPUs, summing to 16 s.", "Its runs, timed or not, include those on the perfect crystal, and any on an element, but not those behind its hull of competing phases."]}}